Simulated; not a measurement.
{"formula": "CaAg2SiTe4", "space_group": "I-42m", "property": "electric field gradients and quadrupole couplings", "method": {"name": "r²SCAN+rVV10", "program": "dft", "known_error": "In our tests on 74 crystals, 83 quadrupole couplings of various elements lay typically 10% from the measured ones, and within 25% four times in five, though small ones can be far off."}, "notes": ["The gradients are for atoms at rest. Vzz is the tensor's principal value of largest size. A coupling is the size of eQVzz/h, for the isotope's tabulated quadrupole moment Q (Stone, IAEA, INDC(NDS)-0833, 2021).", "Spin–orbit coupling is left out, which can move the gradients at and beside Te. In our tests it moved some heavy elements' by next to nothing, and Bi's in Bi₂Se₃ by over half.", "The remaining notes are on the crystal's structure and ground state.", "r²SCAN+rVV10 puts Cu's and Ag's filled d levels too high, so such a compound's gap is typically 0.6 to 1.1 eV too narrow, and can close."], "structure": {"cell": {"a": 6.788, "c": 11.22}, "sites": [["Ag", "4d", 0, 0.5, 0.25], ["Ca", "2a", 0, 0, 0], ["Si", "2b", 0, 0, 0.5], ["Te", "8i", 0.2137, 0.2137, 0.3707]], "relaxed_in": "r²SCAN+rVV10", "starting_structure": "a calculated one from the Alexandria database"}, "values": {"sites": {"Ag": {"Vzz_1e21_V_per_m2": 2.53, "asymmetry": 0.0}, "Ca": {"Vzz_1e21_V_per_m2": 3.5, "asymmetry": 0.0, "Vzz_axis": "along c", "isotope": "43Ca", "quadrupole_coupling_size_MHz": 3.45, "highest_NQR_line_MHz": 0.74}, "Si": {"Vzz_1e21_V_per_m2": 0.5, "asymmetry": 0.0}, "Te": {"Vzz_1e21_V_per_m2": 42.1, "asymmetry": 0.4}}}, "ground_state": {"method": "r²SCAN+rVV10", "program": "dft", "energy_above_hull_meV_per_atom": 83, "magnetic_order": "none"}, "run_times": {"this_property": ["r²SCAN+rVV10 single point with electric field gradients (8 atoms, 144 k-points): 19 s on 4 vCPUs (AMD EPYC)."]}}